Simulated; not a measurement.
{"formula": "Ba2Zn2Ga", "space_group": "C2/m", "property": "Bader charges", "method": {"name": "r²SCAN, with Bader's analysis of the density", "program": "our DFT code", "known_error": "In our tests on over 100 crystals, our DFT code's and VASP's mean charges of an element differed by 0.01 e in the median, and by about 0.3 e at most, in perchlorates, where our DFT code's match a calculation with all the electrons."}, "notes": ["Sites are numbered by element in the order of the structure's list, and are given only where an element's atoms differ by 0.05 e or more.", "A Bader charge is not an oxidation state: in a salt it's usually smaller, and in an alloy it also counts how the atoms share the space.", "Our own script averages the atoms' charges, and gives any maximum of the density on a bond between two like atoms of a non-metal or metalloid to those atoms.", "Electrons between the atoms, as in an electride, count as an atom's unless the density has a maximum there."], "caution": "The crystal's structure or ground state is in some doubt; see the notes after the results.", "values": {"mean_charges_e": {"Ba": 1.06, "Zn": -0.67, "Ga": -0.78}, "charges_of_unlike_sites_e": {"Zn1": -0.44, "Zn2": -0.9}, "mean_basin_volumes_Å3": {"Ba": 31.3, "Zn": 28.4, "Ga": 27.6}}, "structure": {"cell": {"a": 11.268, "b": 5.09, "c": 11.416, "beta": 115.96}, "sites": [["Ba", "4i", 0.0929, 0, 0.3729], ["Ba", "4i", 0.3233, 0, 0.8415], ["Zn", "4i", 0.0996, 0, 0.9592], ["Zn", "4i", 0.4059, 0, 0.388], ["Ga", "4i", 0.3648, 0, 0.1493]], "relaxed_in": "r²SCAN", "starting_structure": "a calculated one from the Alexandria database"}, "ground_state": {"method": "r²SCAN", "program": "our DFT code", "energy_above_hull_meV_per_atom": 49, "magnetic_order": "ferromagnetic", "kind_of_order_is_decided_in_this_method": false}, "notes_on_the_results": {"notes": ["The remaining notes are on the crystal's structure and ground state.", "The magnetic order is undecided, since no order with opposed spins was tried. DFT often gives a metal weak moments that the real one lacks, so this one's may not be real."]}, "run_times": {"this_property": ["Our DFT code, r²SCAN single point with Bader charges (10 atoms, 300 k-points, spin-polarised): 42 s on 16 vCPUs (AMD EPYC)."]}}